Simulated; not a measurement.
{"formula": "BaSrCdBiSb", "space_group": "Cmc2_1", "property": "Mössbauer parameters", "of": {"nucleus": "121Sb"}, "method": {"name": "r²SCAN+rVV10", "program": "dft", "known_error": "In our tests its isomer shifts missed 16 measured ones by 0.5 mm/s on average, and its quadrupole couplings missed 83 measured ones of various elements, three of them Sb's, by 10% in the median."}, "notes": ["The parameters are for atoms at rest. Velocities are for the γ ray of 37.13 keV. The coupling is eQVzz, for the ground level's tabulated quadrupole moment Q of −543 mb (Stone, IAEA, INDC(NDS)-0833, 2021).", "The isomer shift is against InSb, from the density at the nucleus by a straight line that is fitted to the measured shifts of 16 sites. In our tests that line put InSb itself at +0.47 mm/s, and not at zero. How well it ranks similar crystals hasn't been tested.", "Spin–orbit coupling is left out, which can move the gradients at and beside Bi and Sb. In our tests it moved some heavy elements' by next to nothing, and Bi's in Bi₂Se₃ by over half.", "The remaining notes are on the crystal's structure and ground state.", "The ground state's two gaps alone don't show whether spin–orbit coupling has inverted the bands.", "Without spin–orbit coupling, the gap in r²SCAN+rVV10 of a compound of Pb, Bi or Po can be far wider than the real one, as it is in PbTe and Bi₂Te₃.", "With spin–orbit coupling a gap in r²SCAN+rVV10 is usually too narrow, unless the bands are inverted, so it needn't be nearer the real one than the gap without."], "structure": {"cell": {"a": 4.858, "b": 17.689, "c": 8.546}, "sites": [["Ba", "4a", 0, 0.0352, 0], ["Sr", "4a", 0, 0.2097, 0.3501], ["Cd", "4a", 0, 0.4073, 0.1551], ["Bi", "4a", 0, 0.4291, 0.7943], ["Sb", "4a", 0, 0.1752, 0.728]], "relaxed_in": "r²SCAN+rVV10", "starting_structure": "a calculated one from the Open Quantum Materials Database"}, "values": {"sites": {"Sb": {"isomer_shift_mm_per_s": 0.89, "quadrupole_coupling_mm_per_s": 8.25, "Vzz_1e21_V_per_m2": -18.8, "asymmetry": 0.62, "Vzz_axis": "at 87° to its shortest bond (to Cd)"}}}, "ground_state": {"method": "r²SCAN+rVV10", "program": "dft", "energy_above_hull_meV_per_atom": 50, "magnetic_order": "none"}, "notes_on_the_results": {"notes": ["By Löwdin's projections, Sb's valence shell holds 1.59 s and 4.22 p electrons, of which the p orbital along the axis of Vzz holds 1.47 electrons, and the two across it 1.37 each on average. These counts move charge from anions to cations, so they compare only between sites with like neighbours, and to about 0.03 electron. In our tests an imbalance of under 0.2 electron followed the gradient poorly. In a few test crystals an s electron was worth about −19 mm/s of shift, and a p electron +1."]}, "run_times": {"this_property": ["r²SCAN+rVV10 single point with electric field gradients (10 atoms, 144 k-points): 64 s on 4 vCPUs (Intel Xeon).", "r²SCAN+rVV10 single point (10 atoms, 144 k-points): 77 s on 4 vCPUs (Intel Xeon).", "Together these used 9.4 vCPU-minutes."]}}